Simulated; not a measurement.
{"formula": "Sr6UO8", "space_group": "Fm-3m", "property": "lattice thermal conductivity", "of": {"temperature_K": 600}, "method": {"name": "the phonons' Boltzmann equation with three-phonon, four-phonon and isotope scattering but none by spins, and wave-like tunnelling between branches, on forces from r²SCAN+U", "program": "The DFT code, phono3py 4.13 and FourPhonon 1.3, with our own scripts for the force constants", "known_error": "In our tests near 300 K, some in PBEsol, crystals that were too anharmonic for this method or had imaginary modes came out at 0.3 to 4 times the measured value."}, "notes": ["The crystal is taken as perfectly ordered, and any mixing of its elements on one kind of site, as in a solid solution, would usually lower the conductivity, and greatly if their masses differ widely.", "Wavevectors q are in the reciprocal axes of the conventional cell.", "The vibrations are calculated without spin–orbit coupling, which can shift them with such heavy atoms.", "The remaining notes are on the crystal's structure and ground state.", "The ground state's moments on uranium are the spins alone, without the orbital moments that spin–orbit coupling brings. The real moments on uranium, and their order, may be quite different, or they may vanish.", "In our tests on UO₂, CeO₂ and CeF₃, the gap in r²SCAN+U was about 1 to 3 eV too narrow (against the measured gaps in Chen and Kaltsoyannis, J. Phys. Chem. C 126, 11426, 2022; Lukens et al., Chemical Science, 2023; and Itoh et al., Journal of Luminescence, 2009).", "With spin–orbit coupling a gap in r²SCAN+U is usually too narrow, so it needn't be nearer the real one than the gap without.", "r²SCAN+U can choose the wrong magnetic order, or give one to a crystal that really has none."], "caution": "Some of these results are doubtful; see the notes after them.", "structure": {"cell": {"a": 10.291}, "sites": [["Sr", "24d", 0, 0.25, 0.25], ["U", "4a", 0, 0, 0], ["O", "8c", 0.25, 0.25, 0.25], ["O", "24e", 0.2199, 0, 0]], "relaxed_in": "r²SCAN+U (U = 1 eV on uranium)", "starting_structure": "a calculated one from the Alexandria database"}, "values": {"conductivity_W_per_m_K": null}, "ground_state": {"method": "r²SCAN+U", "program": "dft", "energy_above_hull_meV_per_atom": 42, "magnetic_order": "ferromagnetic", "kind_of_order_is_decided_in_this_method": false}, "notes_on_the_results": {"notes": ["The conductivity isn't settled, since at 600 K the calculated widths of its phonons are on average 8.5% of their frequencies, and we trust this perturbation theory only up to 8%. The fitted force constants give no imaginary phonon.", "The solution itself came to 2.02 W/(m K), as a mean over directions. That and the figures below may be far off, and count as no values. In our tests, crystals that were too anharmonic mostly came out at 0.4 to 0.9 times their measured conductivities, but CuI at 4 times. The force constants were fitted to the forces in 42 randomly displaced supercells, with Born charges found by perturbation theory with PBEsol+U, on the crystal as relaxed in that, with a U of 4 eV on uranium.", "The forces are those of the ferromagnetic state that was calculated, at 0 K. Its spins or orbitals then have less symmetry than the crystal, so the fit averages the force constants over their domains, and misses the harmonic forces by 4.7%. Heat that the spins carry is left out, and so is their scattering of phonons. That scattering would lower the lattice's part, above all where the spins are disordered. In our test at 300 K, MnF₂, MnO and MnTe, and NiO and Fe₂O₃ with a U, came out at 0.7 to 1.4 times their measured conductivities, but Cr₂O₃ at 3.4 times.", "The heat capacity is 2.21 MJ/(m³ K). In displacements as large as classical thermal motion's, the cubic forces are 23% of the harmonic ones. The strongest bonds set that figure, which says little of a loosely held atom. Over all the modes, most of which carry little heat, the phonons' widths are on average 8.5% of their frequencies. Four-phonon collisions make 12% of the scattering of those that carry the heat.", "Half of the heat is carried by phonons below 46 cm⁻¹, and nine tenths below 155, in a spectrum that reaches 546 and whose widest gap runs from 494 to 542. Half is carried by free paths of over 21 nm, in modes that hold 0.46% of the heat capacity. Half is carried by phonons that are faster than 2.9 km/s, and half by those that live longer than 6.6 ps. These medians follow whichever modes still carry the heat, so more scattering can raise them.", "By frequency, in steps of 50 cm⁻¹ from zero, the shares of the heat are 54, 30, 6, 2, 1, 1 and 2%, with 4% above 350. By branch, counted from the lowest at each wavevector, the first 6 carry 17, 32, 27, 2, 1 and 5%, and the other 39 together 16%.", "These are the 8 modes with the largest shares of the heat on this mesh of 729 wavevectors, each with its number of equivalent wavevectors, its frequency, speed and lifetime, and their joint share: branch 3 at q = (1/9, 1/9, 1/9), ×8, 33 cm⁻¹, 5.2 km/s, 30 ps, 15.2%; branch 2 at q = (2/9, 2/9, 0), ×12, 31 cm⁻¹, 3.0 km/s, 28 ps, 5.7%; branch 2 at q = (2/9, 0, 0), ×6, 22 cm⁻¹, 2.9 km/s, 46 ps, 5.2%; branch 1 at q = (2/9, 0, 0), ×6, 22 cm⁻¹, 2.9 km/s, 46 ps, 5.2%; branch 3 at q = (2/9, 2/9, 0), ×12, 52 cm⁻¹, 4.6 km/s, 6.5 ps, 3.0%; branch 1 at q = (1/9, 1/9, 1/9), ×8, 19 cm⁻¹, 2.9 km/s, 18 ps, 2.9%; branch 2 at q = (1/9, 1/9, 1/9), ×8, 19 cm⁻¹, 2.9 km/s, 18 ps, 2.9%; branch 3 at q = (1/3, 1/9, 1/9), ×24, 60 cm⁻¹, 4.4 km/s, 3.7 ps, 2.9%. The modes nearest Γ also stand for the longer waves that the mesh misses, so their shares, and those of the lowest frequencies, depend on the mesh.", "It would be 11% higher without four-phonon scattering, the same with one isotope of each element, and the same by relaxation times. Tunnelling between modes gives 21% of it, or 0.42 W/(m K), which is left out of the shares of the heat above. Our own correction for the longest sound waves, which phono3py's mesh samples poorly, gives 13% of the conductivity. In grains of 100 nm, whose walls scatter every phonon, it is 1.55 W/(m K), or 77% as much. That includes 0.42 W/(m K) of tunnelling, which was calculated again with the walls' scattering added to the modes' widths. Of the heat in those grains, tunnelling aside, half is carried below 59 cm⁻¹ and nine tenths below 226, and the lowest three branches carry 66%. Tunnelling isn't calculated again for the mean values without four-phonon scattering and with one isotope of each element, but is held at 0.42 W/(m K).", "By the fitted force constants, the lowest optical mode at Γ is 65 cm⁻¹, with 99% of its kinetic energy on Sr; and the lowest mode of the waves that double the cell, at L, is 60 cm⁻¹, moving the atoms mostly across the wavevector, with 64% of its kinetic energy on Sr and 29% on U. A mode can be low because its atoms are heavy, so these shares needn't show which atom is held most loosely.", "At 600 K its phonons are strongly damped. Heat then also shifts their frequencies, which is left out, and can change the value by a third or more.", "A separate calculation of its harmonic spectrum, by frozen waves, found no imaginary mode at its own wavevectors.", "The remaining notes are on the crystal's structure and ground state.", "The magnetic order is undecided, since the lowest states are too close to rank with confidence. The spins lie 7.3 Å or more apart and hardly couple, so they would be paramagnetic at all but the lowest temperatures.", "The gap depends on the order: in r²SCAN+U and on the same k-points, another state, with opposed spins and no net moment, has a gap that is 0.08 eV wider.", "An order of the f orbitals strains the crystal by up to 0.3%, which is averaged out in the structure that is given."]}, "run_times": {"this_property": ["Drawing of randomly displaced supercells: 1 s on 4 vCPUs (AMD EPYC).", "r²SCAN+U single point, 45 runs (spin-polarised): from 59 s (45 atoms, 9 k-points) to 45 min (75 atoms, 9 k-points) on 16 vCPUs, summing to 9.3 h.", "r²SCAN+U single point (75 atoms, 2×2×2 k-mesh, spin-polarised): 15 min on 32 vCPUs (Intel Xeon).", "PBEsol+U single point, 8 runs (15 atoms, spin-polarised): from 12 s (3×3×3 k-mesh, light settings) to 58 s (75 k-points) on 4 vCPUs (Intel Xeon), summing to 5.2 min.", "PBEsol+U search for the lowest filling of the orbitals, 3 runs (15 atoms, 2×2×2 k-mesh, spin-polarised, light settings): 22 s to 2.7 min each on 4 vCPUs (Intel Xeon), summing to 5.5 min.", "PBEsol+U relaxation (15 atoms, 50 k-points, spin-polarised, 10 steps): 6.2 min on 4 vCPUs (Intel Xeon).", "PBEsol+U relaxation, 2 runs (15 atoms, spin-polarised): 50 s (5×5×5 k-mesh, 2 steps) and 1.7 min (75 k-points, 7 steps) on 16 vCPUs.", "PBEsol+U single point with band energies (15 atoms, 5×5×5 k-mesh, bands at 37 k-points, spin-polarised): 9 s on 16 vCPUs (AMD EPYC).", "PBEsol+U single point with band energies (15 atoms, 5×5×5 k-mesh, bands at 3 k-points, spin-polarised): 57 s on 4 vCPUs (Intel Xeon).", "PBEsol+U DFPT permittivity and Born charges with their ground state (15 atoms, 75 k-points, spin-polarised): 82 s on 16 vCPUs (AMD EPYC).", "phono3py and FourPhonon, phonon Boltzmann transport with three-phonon scattering and randomly sampled four-phonon processes, after a fit of force constants to given forces (15 atoms, 729 three-phonon q-points): 2.1 min on 16 vCPUs (AMD EPYC).", "Together these used 159 vCPU-hours."]}}